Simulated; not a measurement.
{"formula": "Na2UF8", "space_group": "I4/mmm", "property": "Seebeck coefficient against doping and temperature", "of": {"carriers": "holes"}, "method": {"name": "Boltzmann equation at a constant relaxation time, on HSE06's bands with spin–orbit coupling, as our own script fitted them to its levels and r²SCAN's", "program": "The DFT code and BoltzTraP2 26.3.1", "known_error": "In our only tests with gaps over 1 eV in r²SCAN, on three oxides and TiCoSb, whose gaps reach 2.2 eV, it fell short of all 14 measured coefficients, typically by a third."}, "notes": ["BoltzTraP2 interpolated the bands from 33 k-points that symmetry leaves distinct, and misses further points near the edges by about 1 meV.", "Each mass is that of one parabolic band with as many holes and the same conductivity or Seebeck coefficient.", "The values without an axis are for grains of all orientations side by side.", "While one sign of carrier conducts, the coefficient depends on how the relaxation time changes with energy, and not on its length. The second set of values has scattering in proportion to the density of states, which in doped crystals missed measurements by more, nearly always falling short, and sometimes had the wrong sign.", "Doping only moves the Fermi level in the static crystal's bands, which is crude at 10²¹ per cm³. Phonon drag and polarons are left out, and whether the crystal can be so doped or so heated isn't calculated.", "The remaining notes are on the crystal's structure and ground state.", "In our tests against measurement, r²SCAN bound uranium's fluorides and chlorides too strongly, by 0.06 to 0.24 eV per atom, and most at its highest valences.", "Where empty 5f levels set the gap, that in r²SCAN can be far narrower than a hybrid functional's, and we haven't tested it against measurement.", "With spin–orbit coupling a gap in r²SCAN is usually too narrow, so it needn't be nearer the real one than the gap without."], "caution": "Some of these results are doubtful; see the notes after them.", "values": {"net_doping_per_cm3": [1e+18, 1e+19, 1e+20, 1e+21], "seebeck_coefficient_microvolt_per_K": {"300 K": [695, 497, 302, 133], "600 K": [794, 595, 398, 207], "900 K": [848, 650, 452, 257]}, "seebeck_coefficient_with_scattering_by_density_of_states_microvolt_per_K": {"300 K": [619, 421, 227, 56], "600 K": [721, 523, 326, 136], "900 K": [782, 584, 386, 192]}, "seebeck_coefficient_by_axis_microvolt_per_K": {"a": {"300 K": [711, 513, 319, 155], "600 K": [819, 620, 423, 232], "900 K": [873, 674, 476, 281]}, "c": {"300 K": [682, 484, 288, 111], "600 K": [764, 565, 367, 173], "900 K": [810, 611, 413, 216]}}, "conductivity_over_relaxation_time_1e18_per_ohm_m_s": {"300 K": [0.0052, 0.052, 0.51, 4.1], "600 K": [0.003, 0.03, 0.3, 2.6], "900 K": [0.002, 0.02, 0.2, 1.9]}, "conductivity_over_relaxation_time_by_axis_1e18_per_ohm_m_s": {"a": {"300 K": [0.0036, 0.036, 0.35, 3.0], "600 K": [0.0025, 0.025, 0.24, 2.3], "900 K": [0.0018, 0.018, 0.18, 1.8]}, "c": {"300 K": [0.0085, 0.084, 0.82, 6.1], "600 K": [0.0041, 0.041, 0.4, 3.4], "900 K": [0.0023, 0.023, 0.23, 2.1]}}, "fermi_level_below_the_valence_band_top_eV": {"300 K": [-0.15, -0.09, -0.03, 0.05], "600 K": [-0.37, -0.25, -0.13, 0.0], "900 K": [-0.61, -0.44, -0.26, -0.07]}, "conductivity_mass_in_electron_masses": {"300 K": [5.4, 5.4, 5.6, 6.9], "600 K": [9.3, 9.3, 9.5, 11], "900 K": [14, 14, 14, 15]}, "seebeck_mass_in_electron_masses": {"300 K": [4.8, 4.8, 4.8, 5.2], "600 K": [5.1, 5.1, 5.1, 5.1], "900 K": [5.2, 5.2, 5.2, 5.2]}, "highest_power_factor_over_relaxation_time_1e10_W_per_m_K2_s": {"300 K": 7.4, "600 K": 11, "900 K": 12}, "doping_at_that_power_factor_per_cm3": {"300 K": 7e+20, "600 K": 1e+21, "900 K": 1e+21}, "seebeck_coefficient_at_that_power_factor_microvolt_per_K": {"300 K": 155, "600 K": 207, "900 K": 257}, "gap_of_these_bands_eV": 4.47}, "structure": {"cell": {"a": 5.497, "c": 10.466}, "sites": [["Na", "4d", 0, 0.5, 0.25], ["U", "2a", 0, 0, 0], ["F", "16m", 0.2215, 0.2215, 0.1182]], "relaxed_in": "r²SCAN", "starting_structure": "a calculated one from the Materials Project"}, "ground_state": {"method": "r²SCAN", "program": "dft", "energy_above_hull_meV_per_atom": 0, "magnetic_order": "none"}, "notes_on_the_results": {"notes": ["The holes are so heavy that they may hop rather than move in bands, which the calculation assumes.", "The bands are r²SCAN's, corrected by a fit to HSE06's own levels at 38 k-points. Near the edges the fit misses a point that is left out of it by about 4 meV, on average.", "The bands have a gap of 4.47 eV, against a gap of 3.03 eV in r²SCAN with spin–orbit coupling. HSE06 places f bands only roughly, so these results would be unreliable if the narrow f bands of U lay near a band edge, which this calculation doesn't tell.", "Within 0.3 eV of their top, the valence bands have maxima at Γ (one valley), at the zone-boundary point k = (0, 0, 1) (one valley, 0.13 eV lower), at a point near k = (0, 0, 0.5) (2 valleys, 0.18 eV lower) and at a point near k = (0.35, 0.35, 0) (4 valleys, 0.24 eV lower). Here k is in the reciprocal axes of the conventional cell. Valleys with a barrier of under 15 meV between them count as one.", "The highest power factor is sought among the dopings of 10¹⁷ to 10²¹ per cm³ that give the coefficient the carriers' own sign, and leave the Fermi level within 0.5 eV of the gap. At 600 and 900 K it is still rising at one of those limits."]}, "run_times": {"this_property": ["r²SCAN+SOC single point with band energies, 2 runs (11 atoms, 75 k-points): 8 s (bands at 30 k-points) and 12 s (bands at 43 k-points) on 16 vCPUs (AMD EPYC).", "r²SCAN+SOC single point with band energies, 2 runs (11 atoms, 75 k-points): 12 s (bands at 4 k-points) and 14 s (bands at 6 k-points) on 4 vCPUs (AMD EPYC).", "Gaussian-process model of a hybrid's correction to the bands, 3 runs: 1 s each on 4 vCPUs (Intel Xeon), summing to 3 s.", "HSE06+SOC single point with band energies, 2 runs (11 atoms, 3×3×3 k-mesh, light settings): 2.7 min (bands at 9 k-points) and 6.4 min (bands at 23 k-points) on 16 vCPUs (AMD EPYC).", "BoltzTraP2, band interpolation and Boltzmann transport (11 atoms, 18 bands, 33 irreducible k-points): 7 s on 4 vCPUs (Intel Xeon).", "BoltzTraP2, band interpolation and search for valleys (11 atoms, 18 bands, 33 irreducible k-points): 2 s on 4 vCPUs (Intel Xeon).", "Together these used 2.6 vCPU-hours."]}}